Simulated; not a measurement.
{"formula": "Ti3Se4", "space_group": "P6_3/m", "property": "a calculation that gave no result", "of": {"calculation": "the phonons' Boltzmann equation", "settings": {"functional": "r2SCAN", "temperature": 300, "grain": 100}}, "method": {"name": "the phonons' Boltzmann equation, for the crystal as relaxed in r²SCAN", "program": "dft"}, "notes": ["Those differ slightly, which adds to the error of any difference between the runs, and can by itself fail a check.", "The remaining notes are on the crystal's structure and ground state.", "Without a U, r²SCAN can turn an insulating sulfide or selenide with moments into a metal, as r²SCAN did GaV₄S₈ in our tests, though most such metals had no gap in HSE06 either."], "caution": "The crystal's structure or ground state is in some doubt; see the notes after the results.", "structure": {"cell": {"a": 9.889, "c": 3.606}, "sites": [["Ti", "6h", 0.4881, 0.1279, 0.25], ["Se", "2c", "1/3", "2/3", 0.25], ["Se", "6h", 0.3506, 0.3018, 0.25]], "relaxed_in": "r²SCAN", "starting_structure": "a calculated one from the Materials Project"}, "ground_state": {"method": "r²SCAN", "program": "dft", "energy_above_hull_meV_per_atom": 0, "magnetic_order": "ferrimagnetic", "kind_of_order_is_decided_in_this_method": false}, "notes_on_the_results": {"notes": ["The conductivity isn't settled, since in 2 of the first 2 pairs of displaced supercells the electrons settled with other magnetic moments than the crystal's at rest. The supercells have other k-points and another smearing than the ground state, which can change a metal's moments too.", "The remaining notes are on the crystal's structure and ground state.", "Only some starts reach its moments, and DFT often gives such a metal moments that the real one lacks, so this one's may not be real.", "In its magnetic order, a distortion strains the crystal by up to 0.3% and shifts atoms by up to 0.02 Å, which is averaged out in the structure that is given."]}, "run_times": {"this_calculation": ["Drawing of randomly displaced supercells: 1 s on 4 vCPUs (AMD EPYC).", "r²SCAN single point, with its SCF unconverged (70 atoms, 18 k-points, spin-polarised): 48 min on 16 vCPUs (AMD EPYC).", "r²SCAN single point (70 atoms, 18 k-points, spin-polarised): 2.1 h on 32 vCPUs (Intel Xeon).", "r²SCAN single point, 3 runs (spin-polarised): from 1.9 min (42 atoms, 3×3×3 k-mesh) to 5.2 min (70 atoms, 18 k-points) on 16 vCPUs (AMD EPYC), summing to 9.3 min.", "Together these used 82 vCPU-hours."]}}